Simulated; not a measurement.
{"material": "amorphous SiO₂/largely crystalline HfO₂ with an oxide layer of Sn", "family": "dipole layers between amorphous silica and largely crystalline hafnia", "design": {"dopant": "Sn", "codopant": null, "share": 50}, "added_cations_1e14_per_cm2": {"Sn": 7.26}, "method": "Learned potentials made this structure. NEP89 quenched the two films, and PET-MAD relaxed them, and then, with every mass set to 25 u, melted the middle of the stack at 5000 K, held it at 3200 K for 4.5 ps, cooled it to 1400 K in 9 ps and then to 100 K, and relaxed it. r²SCAN at 500 eV (PAW, Γ point, dipole correction) then relaxed it for up to 12 steps, towards 0.12 eV/Å. Atoms tagged 0 stayed where the potentials put them, and those tagged 2 moved as one body. The undoped stacks' and crystalline oxides' values were calculated beforehand in the DFT code, with the same PAW files. A threshold shift is the vacuum step of a blank, which is the same stack with a layer of HfO₂, less this stack's.", "check_against_measurements": "This method missed its check: for six elements, differences between mean shifts were 0.32 V off, where 0.25 was allowed and predicting no change gives 0.44. That supports a large change's direction, and not its size. The other quantities are unchecked. No measured shift was compared for Sn.", "limits": "There is no silicon channel, gate metal or fixed charge, and the layer was put at the interface by hand. The potentials have no explicit long-range electrostatics. PET-MAD's energies favour large dipoles more than r²SCAN's do, so it probably exaggerates differences between layers. The slab's free faces can set its gap. The melt's height is fixed by an assumed volume for each oxide, which the added thickness mostly repeats.", "note": "This is one small glass. Its step scatters from glass to glass by 0.6 to 1.2 V, depending on the layer, so only the mean of many is a prediction. A state's shares are as the DFT code divides it among the atoms, and another division would give other shares.", "zero_of_the_shifts": "The blank only adds HfO₂ to HfO₂, which should shift nothing, yet its vacuum step lies 0.26 ± 0.05 V from that of the stack with no layer, for an unknown cause. So the zero of these shifts is unsure by about that much, and those from the blank were mostly more negative than the measured ones. This layer's mean shift is negative from the blank and positive from the stack with no layer, so the calculation doesn't show which way it moves a threshold.", "threshold_shift_of_all_cells_V": {"mean": -0.005, "standard_error": 0.066, "cells": 121, "mean_from_the_stack_with_no_layer": 0.246}, "r2SCAN": {"vacuum_step_hafnia_less_silica_eV": -1.63, "slab_gap_eV": 2.79, "highest_filled_state_shares": {"Si": 0.0, "O": 0.96, "Hf": 0.03, "Sn": 0.01}, "lowest_empty_state_shares": {"Si": 0.03, "O": 0.58, "Hf": 0.04, "Sn": 0.34}, "threshold_shift_V": 0.087, "largest_force_left_eV_per_angstrom": 0.081, "dopants": {"Sn": {"effective_coordination_number": 4.51, "oxygen_bond_angstrom": 2.015, "share_of_its_oxygens_on_Si": 0.17, "share_of_its_oxygens_on_Hf": 0.7}}, "Si_O_Si_bridges": 45, "oxygens_on_one_Si": 6, "O_O_bonds": 0}, "structure_from_the_learned_potentials": {"cell_angstrom": [10.5, 10.5, 29.0], "elements": "Si O Si Si Si O O O O Si O O Si O O O O O Si O O Si O O Si Si O Si O Si O O O O Si O O Si O Si O O O Si Si O Si Si Si O Si O O O Si O O O O O O O O Si O O O O O Si O O Hf O Hf O O O O O O Hf O O O Hf Hf O Hf O O Hf Hf Hf O O Hf O Hf O O Hf Hf Hf O Hf O O O Hf O O Hf Hf Hf O O O O O O Hf O O Hf O O O O O O O O O O Hf O O Hf Hf O O O O O O Sn O Sn O O O Sn Sn O Sn Sn O O O Sn O Sn O O O O O", "tags": "000010011100010000011100110110011101101110000110110000111001101111001000221212122212212122222111211121122122221122122121122111222221111112111111111111111111111111111111", "positions_angstrom": [[8.664, 9.329, 6.109], [10.185, 8.838, 6.048], [7.684, 6.596, 5.962], [7.259, 2.282, 8.388], [7.941, 8.651, 11.533], [2.057, 10.131, 6.03], [5.978, 1.662, 7.594], [2.438, 5.579, 10.947], [4.001, 7.567, 11.777], [2.708, 2.333, 8.996], [9.453, 3.037, 5.115], [3.985, 9.291, 7.505], [4.941, 5.082, 6.135], [2.483, 9.371, 10.442], [10.035, 4.465, 7.364], [1.264, 8.725, 8.094], [8.048, 9.364, 7.629], [1.68, 3.224, 8.161], [7.469, 8.053, 8.428], [2.983, 1.856, 13.973], [3.538, 7.306, 9.245], [2.579, 0.378, 13.423], [6.226, 5.941, 5.619], [8.746, 0.332, 5.499], [5.183, 4.353, 9.077], [3.734, 6.404, 10.578], [8.416, 2.32, 7.273], [8.224, 1.337, 11.299], [4.057, 3.188, 9.316], [5.539, 1.998, 6.048], [4.389, 0.881, 5.778], [9.808, 1.758, 11.28], [0.503, 7.715, 10.396], [7.675, 1.556, 9.766], [3.386, 0.126, 6.819], [1.941, 1.847, 10.335], [0.374, 4.668, 9.817], [2.026, 5.938, 5.983], [0.246, 10.336, 9.977], [3.831, 9.198, 11.301], [6.673, 3.735, 8.923], [6.88, 1.986, 5.126], [7.811, 8.13, 5.361], [4.512, 8.522, 8.806], [0.859, 4.606, 8.278], [7.928, 10.264, 11.595], [0.716, 1.014, 11.024], [1.22, 8.806, 6.472], [1.012, 4.87, 11.289], [4.989, 5.418, 10.316], [9.922, 4.499, 5.735], [8.8, 5.603, 5.34], [1.813, 5.718, 7.583], [5.887, 7.891, 8.288], [0.182, 7.441, 11.978], [1.306, 3.63, 12.274], [6.706, 8.004, 12.354], [4.932, 5.23, 7.739], [3.539, 5.602, 5.517], [1.403, 7.873, 12.931], [6.752, 8.163, 17.262], [0.9, 5.006, 5.219], [4.935, 9.409, 10.128], [1.111, 9.01, 9.662], [7.935, 8.126, 9.977], [9.297, 8.18, 12.304], [4.967, 3.49, 5.824], [1.839, 7.519, 5.73], [8.753, 3.458, 15.35], [8.409, 1.913, 5.701], [7.998, 6.759, 7.576], [3.024, 1.074, 8.063], [6.253, 5.241, 22.359], [7.364, 3.491, 22.069], [2.083, 10.395, 19.453], [10.086, 10.488, 21.871], [8.801, 2.228, 20.015], [7.695, 1.742, 23.883], [3.43, 5.46, 13.611], [4.886, 1.738, 23.835], [10.085, 3.484, 21.867], [3.588, 10.488, 23.458], [6.387, 4.748, 12.64], [2.116, 10.487, 22.066], [7.366, 10.493, 22.069], [9.211, 0.359, 19.943], [1.001, 1.738, 22.348], [0.288, 0.752, 15.368], [1.003, 8.738, 22.35], [2.444, 8.739, 23.88], [2.444, 1.741, 23.874], [8.84, 3.488, 23.456], [1.003, 5.237, 22.349], [3.724, 3.387, 19.654], [6.18, 1.762, 20.304], [7.491, 10.364, 19.059], [6.254, 8.742, 22.357], [8.814, 7.88, 19.079], [5.615, 6.56, 16.55], [6.499, 5.267, 20.286], [4.837, 10.491, 21.875], [0.113, 6.984, 19.457], [0.07, 3.45, 19.567], [8.84, 10.49, 23.458], [7.697, 5.239, 23.885], [7.181, 3.5, 13.97], [10.138, 1.739, 23.827], [4.887, 5.24, 23.833], [2.115, 6.988, 22.067], [6.25, 1.741, 22.358], [3.523, 1.307, 19.778], [10.418, 5.926, 17.591], [3.589, 6.987, 23.459], [3.586, 3.488, 23.458], [5.359, 10.469, 19.64], [10.083, 6.987, 21.867], [4.887, 8.738, 23.83], [5.053, 6.93, 18.567], [2.444, 5.238, 23.879], [1.985, 10.053, 17.596], [7.736, 0.621, 16.262], [8.843, 6.988, 23.458], [7.697, 8.744, 23.884], [0.788, 1.522, 20.163], [1.989, 5.468, 17.11], [2.095, 3.83, 18.551], [4.836, 6.989, 21.874], [10.138, 5.236, 23.824], [4.836, 3.488, 21.875], [2.116, 3.49, 22.062], [10.139, 8.734, 23.826], [10.228, 3.142, 17.58], [9.716, 8.591, 16.289], [0.765, 8.88, 20.193], [5.269, 3.319, 18.409], [6.958, 7.019, 19.297], [8.875, 4.631, 19.235], [7.365, 6.992, 22.074], [7.134, 3.463, 19.558], [8.85, 4.71, 17.116], [5.833, 2.707, 15.139], [6.182, 8.634, 20.295], [1.498, 4.343, 15.526], [5.167, 0.403, 17.714], [4.807, 7.541, 14.67], [3.879, 5.611, 16.606], [2.394, 3.751, 13.918], [0.678, 5.247, 20.312], [3.646, 7.085, 19.946], [0.0, 5.835, 12.104], [2.026, 6.948, 18.708], [3.614, 9.107, 19.886], [8.269, 9.405, 17.358], [2.824, 7.338, 14.211], [6.786, 5.692, 15.055], [0.987, 9.448, 16.018], [5.96, 6.493, 13.36], [2.432, 9.691, 14.565], [7.666, 2.903, 17.644], [9.825, 0.269, 18.056], [6.089, 1.893, 16.895], [1.287, 0.464, 12.441], [9.468, 1.706, 16.417], [7.14, 5.634, 17.649], [3.575, 5.198, 20.389], [3.833, 10.209, 12.536], [1.81, 7.42, 15.894], [7.596, 2.21, 12.516]]}, "structure_after_r2SCAN": {"cell_angstrom": [10.5, 10.5, 29.0], "elements": "Si O Si Si Si O O O O Si O O Si O O O O O Si O O Si O O Si Si O Si O Si O O O O Si O O Si O Si O O O Si Si O Si Si Si O Si O O O Si O O O O O O O O Si O O O O O Si O O Hf O Hf O O O O O O Hf O O O Hf Hf O Hf O O Hf Hf Hf O O Hf O Hf O O Hf Hf Hf O Hf O O O Hf O O Hf Hf Hf O O O O O O Hf O O Hf O O O O O O O O O O Hf O O Hf Hf O O O O O O Sn O Sn O O O Sn Sn O Sn Sn O O O Sn O Sn O O O O O", "tags": "000010011100010000011100110110011101101110000110110000111001101111001000221212122212212122222111211121122122221122122121122111222221111112111111111111111111111111111111", "positions_angstrom": [[8.664, 9.329, 6.109], [10.185, 8.838, 6.048], [7.684, 6.596, 5.962], [7.259, 2.282, 8.388], [7.944, 8.694, 11.518], [2.057, 10.131, 6.03], [5.978, 1.662, 7.594], [2.388, 5.617, 10.899], [4.009, 7.559, 11.748], [2.715, 2.335, 8.988], [9.453, 3.037, 5.115], [3.985, 9.291, 7.505], [4.941, 5.082, 6.135], [2.454, 9.333, 10.445], [10.035, 4.465, 7.364], [1.264, 8.725, 8.094], [8.048, 9.364, 7.629], [1.68, 3.224, 8.161], [7.469, 8.053, 8.428], [2.999, 1.866, 13.91], [3.526, 7.313, 9.22], [2.573, 0.393, 13.364], [6.226, 5.941, 5.619], [8.746, 0.332, 5.499], [5.182, 4.348, 9.072], [3.704, 6.404, 10.54], [8.416, 2.32, 7.273], [8.239, 1.357, 11.246], [4.061, 3.183, 9.314], [5.539, 1.998, 6.048], [4.389, 0.881, 5.778], [9.812, 1.806, 11.231], [0.423, 7.724, 10.354], [7.68, 1.502, 9.721], [3.386, 0.126, 6.819], [1.96, 1.84, 10.325], [0.339, 4.676, 9.8], [2.026, 5.938, 5.983], [0.239, 10.355, 9.954], [3.815, 9.202, 11.278], [6.673, 3.726, 8.944], [6.88, 1.986, 5.126], [7.811, 8.13, 5.361], [4.512, 8.522, 8.806], [0.859, 4.606, 8.278], [7.988, 10.297, 11.604], [0.71, 1.038, 10.992], [1.22, 8.806, 6.472], [0.985, 4.878, 11.261], [4.955, 5.42, 10.296], [9.922, 4.499, 5.735], [8.8, 5.603, 5.34], [1.813, 5.718, 7.583], [5.887, 7.891, 8.288], [0.14, 7.436, 11.936], [1.306, 3.624, 12.21], [6.67, 8.118, 12.326], [4.932, 5.23, 7.739], [3.539, 5.602, 5.517], [1.395, 7.896, 12.827], [6.648, 8.2, 17.031], [0.9, 5.006, 5.219], [4.915, 9.426, 10.114], [1.081, 9.012, 9.653], [7.93, 8.149, 9.974], [9.259, 8.155, 12.309], [4.967, 3.49, 5.824], [1.839, 7.519, 5.73], [8.683, 3.515, 15.112], [8.409, 1.913, 5.701], [7.998, 6.759, 7.576], [3.024, 1.074, 8.063], [6.135, 5.303, 22.097], [7.247, 3.554, 21.806], [1.977, 10.457, 19.231], [9.968, 10.551, 21.609], [8.689, 2.265, 19.763], [7.577, 1.804, 23.62], [3.408, 5.456, 13.497], [4.768, 1.801, 23.572], [9.967, 3.546, 21.604], [3.471, 10.551, 23.195], [6.404, 4.865, 12.428], [1.998, 10.55, 21.803], [7.248, 10.556, 21.807], [9.086, 0.402, 19.683], [0.883, 1.8, 22.086], [0.21, 0.789, 15.153], [0.885, 8.801, 22.088], [2.326, 8.802, 23.618], [2.326, 1.803, 23.611], [8.723, 3.551, 23.193], [0.885, 5.3, 22.086], [3.638, 3.44, 19.431], [6.062, 1.824, 20.042], [7.365, 10.426, 18.781], [6.136, 8.805, 22.095], [8.713, 7.944, 18.829], [5.518, 6.569, 16.366], [6.399, 5.326, 20.037], [4.719, 10.554, 21.612], [0.008, 7.048, 19.217], [-0.029, 3.495, 19.315], [8.722, 10.553, 23.195], [7.579, 5.302, 23.622], [7.105, 3.587, 13.784], [10.02, 1.802, 23.565], [4.769, 5.302, 23.571], [1.997, 7.051, 21.804], [6.132, 1.804, 22.096], [3.422, 1.366, 19.528], [10.309, 5.973, 17.364], [3.471, 7.05, 23.196], [3.469, 3.551, 23.195], [5.248, 10.538, 19.373], [9.966, 7.05, 21.605], [4.769, 8.8, 23.568], [4.958, 7.0, 18.34], [2.326, 5.301, 23.617], [1.869, 10.076, 17.387], [7.62, 0.683, 15.988], [8.725, 7.051, 23.196], [7.579, 8.807, 23.622], [0.673, 1.566, 19.905], [1.872, 5.494, 16.923], [1.992, 3.858, 18.338], [4.718, 7.051, 21.612], [10.021, 5.299, 23.561], [4.718, 3.551, 21.613], [1.998, 3.553, 21.8], [10.021, 8.796, 23.564], [10.124, 3.189, 17.333], [9.588, 8.643, 16.028], [0.64, 8.957, 19.943], [5.158, 3.388, 18.157], [6.863, 7.093, 19.073], [8.776, 4.657, 18.98], [7.247, 7.054, 21.812], [7.039, 3.527, 19.3], [8.749, 4.764, 16.871], [5.71, 2.817, 14.922], [6.076, 8.706, 20.041], [1.388, 4.353, 15.352], [5.041, 0.474, 17.446], [4.746, 7.567, 14.537], [3.76, 5.651, 16.407], [2.407, 3.747, 13.835], [0.554, 5.304, 20.055], [3.544, 7.145, 19.702], [-0.02, 5.832, 12.094], [1.918, 7.008, 18.494], [3.509, 9.163, 19.63], [8.14, 9.47, 17.083], [2.78, 7.325, 14.116], [6.73, 5.709, 14.873], [0.87, 9.477, 15.817], [5.905, 6.558, 13.205], [2.41, 9.7, 14.482], [7.561, 2.948, 17.392], [9.692, 0.328, 17.793], [5.982, 1.953, 16.647], [1.27, 0.479, 12.404], [9.371, 1.752, 16.17], [7.044, 5.668, 17.454], [3.456, 5.262, 20.15], [3.83, 10.233, 12.488], [1.674, 7.424, 15.729], [7.547, 2.268, 12.387]]}, "run_times": ["melt and quench of 2 cells with the learned potential PET-MAD, 64 runs (168 atoms): 2,210 to 6,397 s each on 4 vCPUs (AMD EPYC, Intel Xeon).", "r²SCAN relaxation, 126 runs (168 atoms): 108 to 1,826 s each on 16 vCPUs (AMD EPYC, Intel Xeon).", "HSE06 single point, 4 runs (168 atoms): 455 to 894 s each on 16 vCPUs (AMD EPYC, Intel Xeon)."]}